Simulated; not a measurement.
{"formula": "Bi2O3", "space_group": "P2_1/c", "property": "thermal expansion", "method": {"name": "the quasi-harmonic approximation to first order (Grüneisen's relation), by finite displacements in r²SCAN", "program": "The DFT code for the forces and stresses, with our own scripts for the phonons and their sums", "known_error": "In our test of r²SCAN on 31 insulators without moments, mostly simple and all bonded in three dimensions, which left out unsettled results, the mean coefficient near 300 K was typically 9% from the measured one, and nine in ten were within 20%."}, "notes": ["Wavevectors q are in the reciprocal axes of the conventional cell.", "The vibrations are calculated without spin–orbit coupling, which can shift them with such heavy atoms.", "The remaining notes are on the crystal's structure and ground state.", "With spin–orbit coupling a gap in r²SCAN is usually too narrow, so it needn't be nearer the real one than the gap without."], "caution": "Some of these results are doubtful; see the notes after them.", "structure": {"cell": {"a": 5.869, "b": 8.224, "c": 7.514, "beta": 112.92}, "sites": [["Bi", "4e", 0.0239, 0.1822, 0.3624], ["Bi", "4e", 0.4588, 0.5418, 0.723], ["O", "4e", 0.2321, 0.5287, 0.991], ["O", "4e", 0.265, 0.5478, 0.373], ["O", "4e", 0.2771, 0.1964, 0.2086]], "relaxed_in": "r²SCAN", "starting_structure": "a measured one from the Crystallography Open Database"}, "values": {"mean_linear_expansion_at_300_K_1e-6_per_K": null}, "measured": ["The measured bulk modulus is 85.4 GPa, where a natural mineral sample gave 107 GPa, at room temperature, by x-ray diffraction under pressure, on a powder (Pereira et al., arXiv:1402.2200, 2014).", "The measured heat capacity is 22.68 J/(K·mol of atoms), at 298 K, from smoothed data of several studies (quoted by Irtyugo et al., Journal of Siberian Federal University. Chemistry, 2012).", "The measured linear thermal expansion is (11 ± 2) × 10⁻⁶/K, averaged over the three axes, as a mean below 1,003 K, by x-ray diffraction, on a powder (Levin and Roth, Journal of Research of the National Bureau of Standards Section A: Physics and Chemistry, 1964). Expansion usually quickens as a crystal warms, so a value that takes in higher temperatures tends to lie above the one at 300 K."], "ground_state": {"method": "r²SCAN", "program": "dft", "energy_above_hull_meV_per_atom": 0, "magnetic_order": "none"}, "notes_on_the_results": {"notes": ["The expansion isn't settled, since its modes vary too much over the zone: a set of wavevectors and a finer one give mean linear coefficients of 10.2 and 9.6 × 10⁻⁶/K, and differ by up to 3.8 in one direction. The numbers that follow may be far off, and aren't counted as results. The phonons are frozen waves at 2 special wavevectors, in supercells of up to 80 atoms, with the crystal pulled and pushed by up to 0.8%. As a check, a set that samples the zone more coarsely (2 special wavevectors, in supercells of up to 40 atoms) gives a mean coefficient of 10.2 × 10⁻⁶/K and a mean Grüneisen parameter of 0.71, both at 300 K. In one direction the two sets' coefficients differ by up to 3.8 × 10⁻⁶/K. Both sets were chosen from the lattice alone, since none of the learned potentials could guide the choice.", "At 300 K the mean linear coefficient is 9.6 × 10⁻⁶/K: 15.3 along a, 4.8 along b and 8.3 along c. The mean coefficient is 8.3 at 100 K, 9.4 at 200 K, 9.7 at 400 K, 9.7 at 500 K, 9.8 at 700 K and 9.8 at 1000 K, and averages 9.7 from 300 to 1000 K. By 1300 K its length in one direction has changed by over 1.7%, beyond which this first-order theory isn't trusted. At face value, and if the crystal stays solid, it gives 9.8 at 1300 K. The modes and the stiffness are kept as at 0 K, so above 300 K a real crystal's coefficient usually rises further than these do.", "At 300 K the coefficient is the mean Grüneisen parameter, 0.67, times the heat capacity, 2.13 J/(K cm³), over three times the bulk modulus, 49.1 GPa by Reuss's bound, all at the volume that zero-point motion gives at 0 K. The first two multiply to the thermal pressure coefficient, by which the pressure rises at fixed volume: 1.42 MPa/K. The full quasi-harmonic approximation, which lets the crystal soften as it swells, gives 10.5 × 10⁻⁶/K, and in insulators tends to overshoot. Here the full approximation takes each frequency as a straight line in the strain. In our test on seven cubic crystals, a fifth to a third of its rise over the first-order value came from that simplification.", "The lowest third of the modes, at 78 cm⁻¹ on average and with 91% of their kinetic energy on Bi, have a Grüneisen parameter of 1.34, and add 7.4 × 10⁻⁶/K to the mean coefficient. For the middle third (219 cm⁻¹ on average, 74% on O, which may mix unlike modes) those are 0.47 and 2.4, and for the highest (448 cm⁻¹, 97% on O) −0.03 and −0.1. In the coarser set of wavevectors the parameters differ from these by up to 0.08, and the frequencies by up to 1%. Modes with a negative Grüneisen parameter cancel 4% of what the rest adds. In the coarser set that share is 4%.", "In so low a symmetry the expansion's principal directions needn't be the cell's axes. The three principal coefficients are 4.8, 8.2 and 15.9 × 10⁻⁶/K at 300 K. The lowest lies at 90° to a, 0° to b and 90° to c, and the highest at 16° to a, 90° to b and 83° to c. At that rate β changes by −0.07° for each 1000 K.", "Zero-point motion changes the static crystal's volume by +0.18%, and warming to 300 K by a further +0.71%, which makes 16.85 Å³ per atom. That takes the bulk modulus from the static crystal's 49.6 GPa to 45.6. The heat capacity at 300 K is 21.5 J/(K·mol of atoms) at constant volume, and 21.6 at constant pressure.", "The calculated modes' frequencies follow, in cm⁻¹ at the volume of 0 K, with each one's Grüneisen parameter under an even pressure in brackets. At q = (0, 1/4, 1/4), which stands for 50.0% of the zone: 27 (3.57), 31 (1.57), 44 (1.92), 45 (2.76), 52 (2.12), 56 (2.14), 59 (1.84), 63 (1.55), 68 (1.21), 70 (1.56), 72 (2.06), 80 (0.46), 90 (0.70), 91 (1.03), 93 (1.00), 99 (1.73), 112 (0.85), 118 (0.49), 123 (0.52), 127 (0.44), 134 (1.17), 140 (0.87), 147 (0.41), 150 (0.74), 156 (0.85), 168 (0.57), 181 (0.80), 186 (0.17), 190 (0.98), 203 (0.76), 209 (0.42), 219 (0.80), 223 (0.57), 239 (0.83), 281 (0.17), 291 (0.13), 303 (−0.22), 319 (0.13), 321 (0.10), 335 (0.10), 340 (0.10), 356 (−0.06), 367 (−0.14), 384 (0.10), 405 (−0.04), 406 (−0.03), 410 (0.00), 411 (0.05), 439 (0.13), 440 (−0.01), 444 (0.03), 454 (−0.06), 457 (0.14), 469 (−0.09), 500 (−0.17), 516 (−0.17), 526 (−0.08), 534 (−0.10), 550 (−0.13), 557 (−0.07). At q = (1/2, 1/4, −1/4), which stands for 50.0% of the zone: 38 (2.23), 41 (1.11), 48 (1.41), 49 (1.51), 56 (1.27), 58 (1.57), 58 (1.08), 61 (1.93), 68 (0.92), 73 (0.96), 75 (0.58), 82 (0.61), 89 (0.94), 95 (1.04), 100 (0.67), 106 (1.51), 112 (1.49), 119 (1.01), 125 (0.82), 131 (1.27), 134 (0.94), 134 (0.88), 138 (1.04), 141 (1.25), 164 (−0.05), 171 (0.34), 176 (−0.08), 191 (0.76), 198 (0.51), 200 (0.13), 212 (0.46), 223 (0.81), 238 (−0.02), 247 (0.16), 258 (0.18), 279 (0.49), 305 (−0.18), 313 (−0.06), 323 (0.04), 332 (0.08), 345 (−0.02), 356 (0.16), 362 (−0.28), 370 (0.05), 392 (0.08), 395 (0.24), 406 (0.04), 410 (0.06), 430 (0.15), 432 (0.16), 455 (−0.05), 457 (−0.01), 478 (−0.43), 490 (−0.39), 496 (−0.44), 513 (−0.19), 534 (−0.04), 536 (0.04), 545 (−0.09), 551 (−0.05).", "In DFT the crystal has no imaginary mode at the wavevectors that were calculated for these numbers, at the volume that it has at rest. But in the learned potentials PET-OMAD, PET-MAD and PET-OMat, which relax the structure in place of DFT, the crystal has imaginary modes of 21i, 30i and 20i cm⁻¹ at rest or under a slight strain. None of the distortions that DFT tried, which a separate search in learned potentials chose and which were frozen in with nothing relaxed, lowers its energy by as much as 0.3 meV per atom. If it has a very soft mode after all, so few wavevectors miss what that adds. Left out are defects, melting and other changes of phase, and any anharmonicity beyond the modes' shift with strain.", "A separate calculation of its harmonic spectrum, by frozen waves, found no imaginary mode at its own wavevectors.", "The remaining notes are on the crystal's structure and ground state.", "Without spin–orbit coupling, a wide gap in r²SCAN of an oxide of Bi is typically within about 10% of the measured edge of absorption."]}, "run_times": {"this_property": ["The learned potential PET-OMAD, relaxation, and quasi-harmonic phonons in supercells (20-atom unit cell): 2.4 min on 16 vCPUs (AMD EPYC).", "The learned potential PET-MAD, relaxation, and quasi-harmonic phonons in supercells (20-atom unit cell): 99 s on 16 vCPUs (Intel Xeon).", "The learned potential PET-OMat, relaxation, and quasi-harmonic phonons in supercells (20-atom unit cell): 2.4 min on 16 vCPUs (AMD EPYC).", "The learned potential PET-MAD, search for soft phonons and shears in small supercells, with nothing relaxed (20-atom unit cell, 8 irreducible q-points): 48 s on 4 vCPUs (AMD EPYC).", "The learned potential PET-OMat, search for soft phonons and shears in small supercells, with nothing relaxed (20-atom unit cell, 8 irreducible q-points): 34 s on 4 vCPUs (AMD EPYC).", "r²SCAN single point, 725 runs: from 11 s (20 atoms, 120 k-points) to 3.5 min (80 atoms, 18 k-points) on 16 vCPUs, summing to 14 h.", "r²SCAN single point, 62 runs (20 atoms, 72 k-points): 21 to 33 s each on 4 vCPUs (AMD EPYC), summing to 28 min.", "Together these used 235 vCPU-hours."]}}